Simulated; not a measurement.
{"title": "COF₂ breaking its C–F bond, on bare Cu₂O(111)", "sort": "an etchant's dissociation", "process": "chemical etching, by neutral molecules or atoms in a vacuum, with no ions, light or solvent", "equation": "the surface + COF₂(g) → COF (on 1 Cu and 1 O) + F (on 2 Cu), with the surface's Cu64–Cu91 formed, and Cu79–Cu82, Cu79–Cu89, Cu84–O96 and Cu91–O96 parted", "notation": "A star marks an atom that is bound to the rest of the solid, a dot a dangling bond, and (g) one molecule or atom in the gas.", "surface": "bare Cu₂O(111).", "molecules": ["COF₂, carbonyl fluoride"], "series": [{"series": "A molecule breaks one of its bonds on a bare surface (the surface: bare Cu₂O(111))", "what_changes": "the etchant", "here": "COF₂"}, {"series": "A molecule breaks one of its bonds on a bare surface (the etchant: COF₂)", "what_changes": "the surface and its site", "here": "bare Cu₂O(111)"}], "method": {"slab": "The slab was cut from the bulk crystal, with 4 trilayers, of which the lowest 2 are held. Its back is bare and relaxed. For this record DFT relaxed all but the 48 held atoms of the slab's 96 (Cu₆₄O₃₂), in a periodic cell of 11.96 by 11.96 Å at 120° (1.24 nm²) that is 25 Å high.", "dft": "Plane-wave PAW DFT, with a cutoff of 570 eV (around which the plane waves fade out), the Γ point alone, Gaussian smearing of 0.01 eV and a dipole correction. Each gas is one molecule in a box, at the same cutoff. Structures were converged on r²SCAN+rVV10's own forces, to 0.03 eV/Å unless a doubt says otherwise, by our optimiser, in which a learned potential only chooses the next point. Each energy is then a single point with a search for lower electronic states, magnetic ones included. The values in HSE06-D3(BJ), rev-vdW-DF2 and RPBE are such single points on r²SCAN+rVV10's structures, and not those methods' own minima or saddles. RPBE has no dispersion term, so can put a state that dispersion binds, as it does a large adsorbed molecule, far too high.", "search": "Paths were searched with the potential PET-MAD (PET-MAD-S 1.6, learned from r²SCAN without spin), with D3(BJ) added. From 2 choices of reacting atoms it relaxed 108 poses with the bonds half made, tried to climb from 14 of them to saddles, and drove the bonds from 10 other starts, and found 8 paths, repeats included. 5 of the lowest paths were then tried in DFT. The record gives one that runs downhill from the gas if there is one, and otherwise the lowest, preferring those without side reactions. Each saddle has a negative curvature in DFT, and was followed down on both sides. A lower path, or another reaction altogether, may exist. Any barrier between the gas and the path's start wasn't searched for in DFT. Beside those counts, a second search from 33 new starts, with another learned potential, offered DFT two further paths. The lowest product was sought from poses of the whole gas, and then by 365 relaxations in another learned potential, with the fragments set down at random sites or as in like cases' products. DFT relaxed 6 of the forms that those searches gave. The times that are listed leave out those searches' runs on the potentials.", "zero_point_terms": "They are harmonic, from the vibrations of 12 atoms at and around the reacting bonds, with all the others held.", "warnings": "The optimiser's points go through the program's interface for dynamics, which can warn of a trajectory's energy whenever the search jumps to an unrelated structure. A real change of electronic state at a given structure shows against its single point, and is then listed as a doubt."}, "known_errors": ["This sort of step hasn't been checked against measurements. Where 17 saddles from the same search were set against experiments, mostly for small molecules on silicon and metals, r²SCAN+rVV10's energy from the gas was off by 0.38 eV on average (70% of their mean size), and too low in 16.", "In a random 44 steps with a whole barrier, a harder search from another seed moved that by a mean 0.04 eV (3%), and lowered no highest saddle by over 0.05 eV, but in two it found only a barrier 0.3 or 0.5 eV (5 or 48%) higher. Of eight with a partial or stray path, it lowered one by 1.05 eV (75% of those barriers' mean). Of 11 with no barrier, it gave a saddle in one. ", "Energies are electronic ones, extrapolated to no smearing, with no zero-point, thermal or entropy terms and no spin–orbit coupling. They hold for this slab and coverage, and the slab's size wasn't varied for this case.", "The usual search tries only some starts, at nearby pairs of sites, so for a dissociation it can miss a much easier route, such as an attack from another side or by a farther atom."], "doubts": ["Some of these results are doubtful; see the notes after them."], "reacting_bonds": {"mechanism_searched": "One C–F bond parts. The halves were drawn towards open atoms of the surface, but are free to end anywhere, or to part further.", "site_and_mechanism": "with F drawn to Cu and C to O", "bonds_to_break": ["F99–C97"], "pairs_that_the_search_drew_together": ["Cu77–F99", "O96–C97"]}, "outcome": "One saddle was found on the path.", "values": [{"quantity": "barrier, for a later part of the step", "definition": "The energy of the saddle less that of the path's start.", "eV": {"r²SCAN+rVV10": 0.22, "HSE06-D3(BJ)": 0.18, "rev-vdW-DF2": 0.2, "RPBE": 0.27}, "agreement": "The slab's 3 methods with dispersion span 0.04 eV, or 18% of r²SCAN+rVV10's value.", "zero_point_term_to_add_eV": {"r²SCAN+rVV10": -0.02}}, {"quantity": "saddle's energy from the gas, for a later part of the step", "definition": "The energy of the saddle less that of the reactants apart. It's negative where the saddle lies below the gas's level.", "eV": {"r²SCAN+rVV10": -0.64, "HSE06-D3(BJ)": -0.75, "rev-vdW-DF2": -0.38, "RPBE": 0.41}, "agreement": "The slab's 3 methods with dispersion agree on the sign, and span 0.37 eV, or 58% of r²SCAN+rVV10's value. RPBE, without dispersion, has the opposite sign to r²SCAN+rVV10.", "zero_point_term_to_add_eV": {"r²SCAN+rVV10": 0.01}}, {"quantity": "reverse barrier, for a part of the step", "definition": "The energy of the saddle less that of the path's end.", "eV": {"r²SCAN+rVV10": 1.34, "HSE06-D3(BJ)": 0.68, "rev-vdW-DF2": 1.21, "RPBE": 1.5}, "agreement": "The slab's 3 methods with dispersion span 0.66 eV, or 49% of r²SCAN+rVV10's value.", "zero_point_term_to_add_eV": {"r²SCAN+rVV10": -0.01}}, {"quantity": "largest rise", "definition": "Each method's own largest rise from one state to a later one, between the reactants and the products, among the states that it calculated. In r²SCAN+rVV10 it's from the path's start to the saddle.", "eV": {"r²SCAN+rVV10": 0.22, "HSE06-D3(BJ)": 0.18, "rev-vdW-DF2": 0.2, "RPBE": 0.41}, "agreement": "The slab's 3 methods with dispersion span 0.04 eV, or 18% of r²SCAN+rVV10's value.", "zero_point_term_to_add_eV": {"r²SCAN+rVV10": -0.02}}, {"quantity": "adsorption energy, as an adduct", "definition": "The energy of the path's start less that of the reactants apart. It's negative where the gas binds, and includes the adduct's new bond (O96–C97 at 1.49 Å). Only places near the reacting sites were searched.", "eV": {"r²SCAN+rVV10": -0.86, "HSE06-D3(BJ)": -0.94, "rev-vdW-DF2": -0.58, "RPBE": 0.14}, "agreement": "The slab's 3 methods with dispersion agree on the sign, and span 0.36 eV, or 42% of r²SCAN+rVV10's value. RPBE, without dispersion, has the opposite sign to r²SCAN+rVV10.", "zero_point_term_to_add_eV": {"r²SCAN+rVV10": 0.02}}, {"quantity": "adsorption energy with no adduct", "definition": "The energy of the adsorbed complex less that of the reactants apart. That is the lowest state found in which the gas has formed no such bond. This case's series take this value.", "eV": {"r²SCAN+rVV10": -0.54}}, {"quantity": "reaction energy", "definition": "The energy of the path's end less that of the reactants apart. It's negative where the step releases energy. The product is the minimum in which this path ends, and may not be the lowest.", "eV": {"r²SCAN+rVV10": -1.97, "HSE06-D3(BJ)": -1.44, "rev-vdW-DF2": -1.6, "RPBE": -1.09}, "agreement": "The slab's 3 methods with dispersion agree on the sign, and span 0.53 eV, or 27% of r²SCAN+rVV10's value. RPBE, without dispersion, has the same sign as r²SCAN+rVV10.", "zero_point_term_to_add_eV": {"r²SCAN+rVV10": 0.02}}], "notes": ["The search met a form of the surface 0.12 eV below the one that it began from, and energies count from the lower. A state that doesn't share that form may be too high by about as much.", "A separate search over sites and conformers found no product of this equation alone that lies more than 0.05 eV below this path's."], "states": {"about": "All of these are r²SCAN+rVV10's, unless a key names another method. An atom's number is its place in the cell, and a bonded neighbour is any atom within about 1.3 times the sum of the covalent radii, which at a saddle can be a mere contact. Energies count from the surface before the step, with any arriving gas far away. An imaginary wavenumber is from DFT's curvature along a direction that the optimiser's model gave, so its size is a lower limit. Stiff vibrations are the harmonic ones above 1300 cm⁻¹, of the atoms around the reacting bonds alone. A slab's gap and edges are those of the whole thin slab at its k-points, surface states and underside included, so they aren't the material's own. Where a molecule has no bound empty level, its LUMO is a state of its box. The dipole is the whole cell's, and is positive where its positive end is on top.", "in_order": [{"state": "the surface before the step", "is": "a minimum", "bonded_neighbours_Å": {"Cu77": "O69 1.89, Cu91 2.40, Cu85 2.43, Cu64 2.48, Cu84 2.53", "O96": "Cu91 1.80, Cu88 1.80, Cu84 1.81"}, "bader_charges_e": {"Cu77": 0.33, "O96": -1.07}, "gap_eV": {"r²SCAN+rVV10": 0.86, "HSE06-D3(BJ)": 2.01}, "band_edges_from_the_vacuum_eV": {"r²SCAN+rVV10": {"highest_filled": -5.03, "lowest_empty": -4.17}, "HSE06-D3(BJ)": {"highest_filled": -5.62, "lowest_empty": -3.61}}, "dipole_e_Å": 0.13}, {"state": "the arriving gas", "is": "a molecule of COF₂", "lengths_Å": {"F99–C97": 1.32}, "stiff_vibrations_per_cm": [1957], "bonded_neighbours_Å": {"C97": "O98 1.17, F100 1.32, F99 1.32", "F99": "C97 1.32"}, "bader_charges_e": {"C97": 2.49, "F99": -0.65}, "homo_lumo_gap_eV": {"r²SCAN+rVV10": 7.52, "HSE06-D3(BJ)": 9.08}}, {"state": "the adsorbed complex", "is": "a minimum off the path, the lowest that was found with the gas whole, which may lie at another site", "energy_eV": -0.54, "lengths_Å": {"F99–C97": 1.29, "O98–Cu78": 1.94, "C97–Cu78": 2.87}, "other_bonds_since_the_reactants": "Cu58–Cu77, Cu77–Cu81, Cu77–Cu86, Cu77–Cu89 and Cu78–O98 formed, and Cu64–Cu77, Cu77–Cu84, Cu77–Cu85 and Cu77–Cu91 parted"}, {"state": "the path's start", "is": "a minimum", "energy_eV": -0.86, "lengths_Å": {"F99–C97": 1.36, "Cu77–F99": 4.02, "O96–C97": 1.49}, "stiff_vibrations_per_cm": [1336], "bonded_neighbours_Å": {"Cu77": "O69 1.87, Cu85 2.39, Cu91 2.46, Cu64 2.63, Cu65 2.69, Cu84 2.72", "O96": "C97 1.49, Cu84 1.86, Cu91 1.89, Cu88 1.95", "C97": "O98 1.28, O96 1.49, F99 1.36, F100 1.37", "F99": "C97 1.36"}, "bader_charges_e": {"Cu77": 0.33, "O96": -1.09, "C97": 2.35, "F99": -0.67, "sum over the atoms from the gas": -0.23}, "gap_eV": {"r²SCAN+rVV10": 0.84, "HSE06-D3(BJ)": 1.92}, "dipole_e_Å": -0.25, "other_bonds_since_the_reactants": "Cu79–O98 formed, and Cu62–Cu79 and Cu79–Cu82 parted"}, {"state": "the saddle", "is": "a saddle", "energy_eV": -0.64, "lengths_Å": {"F99–C97": 1.48, "Cu77–F99": 2.38, "O96–C97": 1.42}, "imaginary_wavenumber_per_cm": 78, "stiff_vibrations_per_cm": [1364], "bonded_neighbours_Å": {"Cu77": "O69 1.89, Cu91 2.47, Cu85 2.54, Cu84 2.69, Cu64 2.78", "O96": "C97 1.42, Cu84 1.85, Cu88 1.89, Cu91 2.06", "C97": "O98 1.27, O96 1.42, F100 1.35, F99 1.48", "F99": "C97 1.48"}, "bader_charges_e": {"Cu77": 0.52, "O96": -1.15, "C97": 2.33, "F99": -0.64, "sum over the atoms from the gas": -0.21}, "gap_eV": {"r²SCAN+rVV10": 0.88, "HSE06-D3(BJ)": 2.0}, "dipole_e_Å": -0.23, "other_bonds_since_the_reactants": "Cu64–Cu91, Cu79–Cu91 and Cu79–O98 formed, and Cu62–Cu79, Cu79–Cu82 and Cu79–Cu89 parted"}, {"state": "the path's end", "is": "a minimum", "energy_eV": -1.97, "lengths_Å": {"F99–C97": 3.19, "Cu77–F99": 1.81, "O96–C97": 1.24}, "stiff_vibrations_per_cm": [1391, 1625], "bonded_neighbours_Å": {"Cu77": "F99 1.81, O69 1.83, Cu91 2.48, Cu84 2.51, Cu64 2.60, Cu85 2.77", "O96": "C97 1.24, Cu88 1.98", "C97": "O96 1.24, O98 1.26, F100 1.32", "F99": "Cu77 1.81, Cu91 2.19"}, "bader_charges_e": {"Cu77": 0.65, "O96": -1.23, "C97": 2.44, "F99": -0.69, "sum over the atoms from the gas": -0.12}, "gap_eV": {"r²SCAN+rVV10": 0.32, "HSE06-D3(BJ)": 1.0}, "dipole_e_Å": -0.37, "other_bonds_since_the_reactants": "Cu60–Cu88, Cu64–Cu91, Cu79–Cu91, Cu79–O98, Cu88–Cu91 and Cu91–F99 formed, and Cu62–Cu79, Cu79–Cu82, Cu79–Cu89, Cu84–O96 and Cu91–O96 parted"}]}, "structures": {"about": "Positions in Å of the reacting groups and the atoms that hold them, with the vacuum along +z. The minima and saddles are r²SCAN+rVV10's. The slab is periodic in its plane, so two bonded atoms may be printed a cell apart.", "the path's start": "Cu64 4.21 9.91 11.36; Cu65 5.85 12.38 11.37; O69 5.79 10.64 12.03; Cu77 4.87 11.18 13.57; Cu79 -0.21 10.43 13.96; Cu84 3.87 8.67 13.95; Cu85 4.09 13.40 13.97; Cu88 1.16 8.18 13.48; Cu91 2.43 11.19 13.84; O96 2.26 9.43 14.50; C97 1.56 9.53 15.81; O98 0.38 10.02 15.67; F99 2.39 10.26 16.60; F100 1.59 8.26 16.31", "the saddle": "Cu64 4.22 9.89 11.44; Cu65 5.83 12.36 11.47; O69 5.75 10.65 12.20; Cu77 5.00 10.89 13.92; Cu79 0.24 10.77 13.95; Cu84 4.02 8.38 13.86; Cu85 4.31 13.33 13.89; Cu88 1.13 8.12 13.73; Cu91 2.65 10.90 13.16; O96 2.48 9.25 14.39; C97 2.23 9.96 15.60; O98 1.15 10.64 15.59; F99 3.44 10.79 15.72; F100 2.37 9.11 16.63", "the path's end": "Cu64 4.18 9.98 11.39; Cu65 5.80 12.46 11.43; O69 5.78 10.72 12.04; Cu77 5.07 10.70 13.73; Cu79 0.08 10.56 13.95; Cu84 3.83 8.54 13.42; Cu85 4.21 13.33 13.73; Cu88 1.41 8.39 13.54; Cu91 2.60 10.63 13.51; O96 1.74 8.45 15.49; C97 1.21 9.37 16.13; O98 0.50 10.33 15.73; F99 4.02 10.56 15.19; F100 1.39 9.35 17.44"}, "notes_on_the_results": {"doubts": ["This is the stoichiometric face, whose singly bonded Cu have sunk sideways, 1.6 Å from their sites, and move easily. A face without them may be more stable, and wasn't tried.", "The path starts from an adduct, with O96–C97 formed already. No saddle was located for that, and any adsorption energy may be an adduct's."]}, "run_times": ["search for the step's paths with the learned potential PET-MAD and D3(BJ) (100 atoms): 3,134 s on 16 vCPUs (AMD EPYC).", "starts for a second search with the learned potential PET-MAD and D3(BJ) (100 atoms): 538 s on 8 vCPUs (AMD EPYC).", "searches for saddles and their ends with a learned potential, and not DFT (100 atoms): 141 s on one shared H100.", "single points on a second search's paths with the learned potential PET-MAD and D3(BJ) (100 atoms): 136 s on 4 vCPUs (Intel Xeon).", "r²SCAN+rVV10 relaxation, with the learned potential PET-MAD choosing the steps, 12 runs (96 to 100 atoms): 35 to 296 s each on 16 vCPUs (AMD EPYC, AMD EPYC 9755, Intel Xeon, Intel Xeon 6975P-C, Intel Xeon Platinum 8488C).", "r²SCAN+rVV10 single point, with a search for lower electronic states, 15 runs (96 to 100 atoms): 111 to 528 s each on 16 vCPUs (AMD EPYC, AMD EPYC 9755, Intel Xeon, Intel Xeon 6975P-C).", "r²SCAN+rVV10 relaxation of a molecule in the DFT code, with the learned potential PET-MAD choosing the steps (4 atoms): 18 s on 8 vCPUs (AMD EPYC).", "r²SCAN+rVV10 single point of a molecule in the DFT code, with a search for lower electronic states (4 atoms): 19 s on 8 vCPUs (AMD EPYC).", "r²SCAN+rVV10 search for saddles and their ends in the DFT code, with the learned potential PET-MAD choosing the steps (100 atoms): 3,492 s on 16 vCPUs (Intel Xeon).", "rev-vdW-DF2 single point of a molecule in the DFT code, with a search for lower electronic states (4 atoms): 10 s on 8 vCPUs (AMD EPYC).", "RPBE single point of a molecule in the DFT code, with a search for lower electronic states (4 atoms): 6 s on 8 vCPUs (AMD EPYC).", "HSE06-D3(BJ) single point of a molecule in the DFT code, with a search for lower electronic states (4 atoms): 17 s on 8 vCPUs (AMD EPYC).", "rev-vdW-DF2 single point, with a search for lower electronic states (96 atoms): 63 s on 16 vCPUs (Intel Xeon).", "RPBE single point, with a search for lower electronic states (96 atoms): 42 s on 16 vCPUs (AMD EPYC).", "HSE06-D3(BJ) single point, with a search for lower electronic states (96 atoms): 21 s on one H100.", "rev-vdW-DF2 single points on 3 structures in the DFT code, with a search for lower electronic states (100 atoms): 233 s on 16 vCPUs (Intel Xeon).", "RPBE single points on 3 structures in the DFT code, with a search for lower electronic states (100 atoms): 159 s on 16 vCPUs (Intel Xeon).", "HSE06-D3(BJ) single points on 3 structures in the DFT code, with a search for lower electronic states (100 atoms): 79 s on one H100.", "r²SCAN+rVV10 force constants by finite differences in the DFT code, 4 runs (96 to 100 atoms): 736 to 1,225 s each on 16 vCPUs (AMD EPYC, Intel Xeon).", "r²SCAN+rVV10 force constants by finite differences in the DFT code (4 atoms): 56 s on 8 vCPUs (AMD EPYC)."]}